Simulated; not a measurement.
{"formula": "NaMnF3", "space_group": "Pnma", "property": "the elastic constants, and the bulk, shear and Young's moduli, in a hybrid", "method": {"name": "small strains in a hybrid, starting from the crystal as relaxed in r²SCANh", "program": "dft", "run_in": "r²SCANh", "as_run": ["The DFT code strained the relaxed crystal in r²SCANh. Its stresses aren't corrected for its coarse k-mesh, since r²SCAN may not hold this insulator's state."], "in_general": "The crystal is strained slightly along each independent direction, in the hybrid that relaxed it and its own magnetic order. Each cell's atoms are relaxed on a coarse k-mesh, and r²SCAN's change of stress on a fine one corrects for that, except in a magnetic or correlated insulator, or where a strain nearly closes r²SCAN's gap. The moduli are Hill's means at 0 K. The DFT code relaxes the crystal and each strained cell's atoms, and gives the stresses. Our own scripts combine them and fit the constants."}, "notes": ["The DFT code strained the relaxed crystal in r²SCANh. Its stresses aren't corrected for its coarse k-mesh, since r²SCAN may not hold this insulator's state."], "structure": {"cell": {"a": 5.729, "b": 7.933, "c": 5.481}, "sites": [["Na", "4c", 0.0611, 0.25, 0.5185], ["Mn", "4a", 0, 0, 0], ["F", "4c", 0.4445, 0.25, 0.3774], ["F", "8d", 0.1959, 0.5648, 0.3089]], "relaxed_in": "r²SCANh", "starting_structure": "a measured one from the Crystallography Open Database"}, "values": {"bulk_modulus_in_GPa": 69, "shear_modulus_in_GPa": 29, "Young's_modulus_in_GPa": 77}, "notes_on_the_results": {"notes": ["Elastic constants in GPa (atoms relaxed under strains of about 1%, x along a and y in the plane of a and b): C₁₁ = 130, C₁₂ = 45.5, C₁₃ = 57.2, C₂₂ = 111, C₂₃ = 41.7, C₃₃ = 98.6, C₄₄ = 22.0, C₅₅ = 34.0, C₆₆ = 28.6.", "A polycrystal, by Hill's mean: bulk modulus 69.1 GPa, shear modulus 29.4 GPa, Young's modulus 77.1 GPa, Poisson's ratio 0.31."]}, "run_times": {"this_calculation": ["r²SCANh relaxation in a fixed cell for the elastic constants, 7 runs (20 atoms, 18 k-points, spin-polarised): from 20 s (1 step) to 59 s (4 steps) on 16 vCPUs, summing to 4.2 min."]}}